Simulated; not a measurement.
{"material": "amorphous Ga₂Zr₂O₇ on GaN", "family": "amorphous insulators on GaN and silicon carbide", "design": {"channel": "GaN", "host": "Zr", "guest": "Ga", "share": 0.5, "nitrogen": 0}, "what": "one cell of amorphous Ga₂Zr₂O₇", "formula": "Ga20Zr20O70", "method": "Quenched from the melt with the learned potential PET-MAD, which also gave the vibrations, and relaxed with its cell in r²SCAN (our DFT code). The gap with vibrations is from one snapshot, so its difference from the gap at rest is noisy. A gap is at Γ. It passes over one filled level for every 20 anions, and up to as many empty ones that are spread over fewer than ten atoms. The optical permittivity is from r²SCAN in VASP.", "check_against_measurements": {"summary": "Barriers for holes were compared with 18 photoemission values from three groups, mostly of simple oxides on GaN. A change of insulator within one group's values was 0.63 eV off, against 1.03 eV for predicting no change, but among the metal oxides alone it was hardly better than predicting no change. Barriers for electrons failed the same check (1.6 eV off, no better than no change), and oxynitrides, the interface's own dipole and the other properties are unchecked.", "properties": {"barrier for holes": {"bar": "missed, with an error in a change of 0.63 eV, where 0.5 was allowed and predicting no change gives 1.03", "least_change_taken_as_resolved": "0.65 eV"}}, "failed": {"barrier for electrons": "an error in a change of 1.63 eV, against a bar of 0.50 and 1.60 for predicting no change"}}, "known_limit": "Against 12 measured cases on GaN and SiC, ten of this method's conduction edges were within about 0.8 eV, as often high as low. MgO's was about 3 eV too low, and that of an oxide of Al and Ti 1.5 eV too high. So a change in the barrier for electrons between insulators was no better than predicting none.", "caveats": ["By our own rule, a cell is partly crystallised if its cations' strongest Bragg peak is over half a perfect crystal's. Glassy ones have 0.15 to 0.4 of it, and some lie between.", "The hybrid's gaps of these glasses can miss those of real films by about 2 eV either way. Silica's is 9.9 eV against a measured 8.9 (Afanas'ev and Stesmans, 2000), and MgO's barriers on GaN are 2.3 eV for holes and 0.1 for electrons, against a measured 1.2 and 2.8 (Supardan and colleagues, 2019)."], "quench_ps": 14.4, "partly_crystallised": false, "density_g_cm3": 5.245, "optical_permittivity_zz": 4.087, "gap_ev": {"r2scan": 4.1, "hse06": 5.212, "dielectric_dependent_pbe0": 5.907, "dielectric_dependent_pbe0_with_vibrations": 5.564}, "cations": {"Ga": {"anions_around": 4.75, "median_bond_angstrom": 1.892}, "Zr": {"anions_around": 6.35, "median_bond_angstrom": 2.125}}, "largest_force_left_ev_angstrom": 0.056, "structure_from_learned_potential": {"lattice_angstrom": [[11.191, 0.0, 0.0], [0.0, 11.191, 0.0], [0.0, 0.0, 11.191]], "sites_fractional": [["Zr", 0.5243, 0.5766, 0.5532], ["O", 0.7062, 0.5316, 0.1642], ["O", 0.5417, 0.5234, 0.3798], ["Zr", 0.3127, 0.8941, 0.9269], ["Ga", 0.8431, 0.9083, 0.671], ["Zr", 0.0209, 0.332, 0.426], ["O", 0.9432, 0.427, 0.8619], ["Ga", 0.1059, 0.9605, 0.7659], ["Ga", 0.0541, 0.0286, 0.0588], ["O", 0.1433, 0.432, 0.5185], ["Ga", 0.193, 0.8657, 0.2406], ["O", 0.7711, 0.3154, 0.6665], ["O", 0.5562, 0.4107, 0.598], ["Ga", 0.7214, 0.807, 0.432], ["Ga", 0.1286, 0.1318, 0.6045], ["Ga", 0.3537, 0.866, 0.4765], ["O", 0.8746, 0.8127, 0.5364], ["O", 0.3473, 0.8844, 0.3124], ["Ga", 0.0775, 0.5263, 0.8419], ["O", 0.0973, 0.1872, 0.0007], ["O", 0.9935, 0.8611, 0.0982], ["O", 0.6831, 0.6624, 0.5365], ["O", 0.4604, 0.8401, 0.0335], ["Zr", 0.1827, 0.384, 0.1712], ["O", 0.7862, 0.6766, 0.3264], ["O", 0.7404, 0.169, 0.2697], ["Ga", 0.8041, 0.4437, 0.7705], ["O", 0.3499, 0.0738, 0.9521], ["O", 0.5553, 0.0513, 0.2155], ["O", 0.3322, 0.5682, 0.5284], ["O", 0.7006, 0.8869, 0.7489], ["O", 0.0143, 0.4075, 0.0959], ["O", 0.5764, 0.7814, 0.3507], ["O", 0.2185, 0.5502, 0.078], ["Zr", 0.6232, 0.4031, 0.0573], ["Zr", 0.5141, 0.1223, 0.88], ["O", 0.8656, 0.5521, 0.6685], ["O", 0.4196, 0.2676, 0.8382], ["O", 0.8369, 0.0632, 0.6063], ["O", 0.4785, 0.5041, 0.9957], ["Ga", 0.354, 0.1606, 0.4924], ["O", 0.5745, 0.1285, 0.7012], ["O", 0.9595, 0.8772, 0.7843], ["O", 0.6727, 0.4491, 0.8695], ["Zr", 0.1831, 0.5871, 0.4082], ["Zr", 0.6406, 0.8334, 0.9295], ["O", 0.8671, 0.4378, 0.3993], ["O", 0.1235, 0.94, 0.9332], ["Zr", 0.8383, 0.7935, 0.1735], ["O", 0.0619, 0.4809, 0.3055], ["Ga", 0.106, 0.6722, 0.1046], ["O", 0.5497, 0.336, 0.2123], ["O", 0.0588, 0.6648, 0.9362], ["Ga", 0.0527, 0.8357, 0.4983], ["O", 0.4118, 0.0116, 0.535], ["O", 0.8059, 0.919, 0.3105], ["Zr", 0.3698, 0.6472, 0.0498], ["O", 0.4525, 0.7804, 0.5926], ["O", 0.2479, 0.8713, 0.7512], ["O", 0.6494, 0.1872, 0.4667], ["O", 0.1997, 0.1174, 0.4569], ["O", 0.0147, 0.252, 0.6016], ["O", 0.4815, 0.9371, 0.8196], ["Ga", 0.97, 0.8056, 0.9317], ["O", 0.6673, 0.944, 0.507], ["O", 0.9529, 0.1479, 0.3959], ["O", 0.2952, 0.3077, 0.0639], ["O", 0.8814, 0.1825, 0.8447], ["O", 0.2954, 0.4632, 0.2988], ["Ga", 0.6238, 0.2633, 0.6103], ["Zr", 0.5077, 0.8756, 0.2088], ["Zr", 0.8594, 0.6017, 0.5049], ["Zr", 0.2696, 0.4276, 0.656], ["O", 0.9436, 0.638, 0.1512], ["O", 0.0278, 0.6633, 0.4776], ["Ga", 0.0958, 0.0854, 0.3279], ["Zr", 0.5547, 0.9463, 0.6508], ["O", 0.3388, 0.7094, 0.8785], ["Ga", 0.4433, 0.4052, 0.3191], ["O", 0.8134, 0.7844, 0.9763], ["Ga", 0.575, 0.1923, 0.3104], ["O", 0.4188, 0.5462, 0.7243], ["O", 0.6488, 0.0142, 0.9741], ["O", 0.8973, 0.0966, 0.073], ["Ga", 0.6156, 0.6307, 0.2706], ["Zr", 0.7907, 0.0694, 0.4187], ["O", 0.1613, 0.7014, 0.2674], ["Ga", 0.5344, 0.5393, 0.8425], ["O", 0.1617, 0.0259, 0.1848], ["O", 0.3064, 0.2636, 0.61], ["O", 0.1148, 0.2566, 0.2872], ["O", 0.1645, 0.1189, 0.7635], ["O", 0.6646, 0.8142, 0.1301], ["O", 0.7984, 0.329, 0.0896], ["O", 0.2399, 0.7964, 0.0824], ["Zr", 0.8869, 0.4796, 0.2069], ["O", 0.4723, 0.6652, 0.1896], ["O", 0.5882, 0.6895, 0.8493], ["O", 0.1876, 0.3932, 0.822], ["Zr", 0.2575, 0.235, 0.9059], ["Zr", 0.3002, 0.707, 0.6972], ["Ga", 0.8834, 0.1969, 0.6865], ["O", 0.1637, 0.5912, 0.7125], ["O", 0.4314, 0.2474, 0.3805], ["O", 0.6085, 0.2308, 0.0006], ["Zr", 0.9429, 0.2739, 0.9804], ["O", 0.0661, 0.9709, 0.6021], ["O", 0.0747, 0.9148, 0.3561], ["O", 0.22, 0.7767, 0.5191], ["Zr", 0.7226, 0.1238, 0.0967]]}, "structure_after_r2scan": {"lattice_angstrom": [[11.3, -0.139, 0.039], [-0.139, 10.851, -0.146], [0.039, -0.146, 11.207]], "sites_fractional": [["Zr", 0.5207, 0.5848, 0.5512], ["O", 0.7163, 0.5345, 0.1563], ["O", 0.5463, 0.5236, 0.3848], ["Zr", 0.3021, 0.8858, 0.9331], ["Ga", 0.8413, 0.9077, 0.6716], ["Zr", 0.0123, 0.333, 0.4277], ["O", 0.9509, 0.4232, 0.8561], ["Ga", 0.1023, 0.9647, 0.7685], ["Ga", 0.0492, 0.0343, 0.065], ["O", 0.1417, 0.4327, 0.5113], ["Ga", 0.1982, 0.8673, 0.2367], ["O", 0.7887, 0.3139, 0.6757], ["O", 0.5811, 0.432, 0.6464], ["Ga", 0.7053, 0.8068, 0.4242], ["Ga", 0.1514, 0.1407, 0.6079], ["Ga", 0.3643, 0.8678, 0.4622], ["O", 0.8733, 0.8203, 0.5292], ["O", 0.3556, 0.8893, 0.2977], ["Ga", 0.0852, 0.5264, 0.8441], ["O", 0.0994, 0.203, 0.0189], ["O", 0.9786, 0.8712, 0.0954], ["O", 0.6775, 0.6753, 0.5383], ["O", 0.45, 0.8139, 0.042], ["Zr", 0.1722, 0.3709, 0.166], ["O", 0.7783, 0.6812, 0.3274], ["O", 0.7502, 0.1966, 0.2865], ["Ga", 0.8133, 0.4539, 0.7739], ["O", 0.3494, 0.0682, 0.9644], ["O", 0.5654, 0.0693, 0.2416], ["O", 0.3308, 0.5687, 0.5187], ["O", 0.6997, 0.8901, 0.7529], ["O", 0.0094, 0.4135, 0.0926], ["O", 0.5577, 0.7814, 0.3396], ["O", 0.2136, 0.5425, 0.0655], ["Zr", 0.6167, 0.4144, 0.0512], ["Zr", 0.5127, 0.1166, 0.8938], ["O", 0.8617, 0.5688, 0.6711], ["O", 0.4226, 0.2585, 0.8423], ["O", 0.8339, 0.0643, 0.607], ["O", 0.4731, 0.4864, 0.9574], ["Ga", 0.3612, 0.1653, 0.4821], ["O", 0.5812, 0.1304, 0.7155], ["O", 0.9574, 0.8716, 0.7801], ["O", 0.6867, 0.449, 0.8761], ["Zr", 0.1824, 0.5878, 0.4032], ["Zr", 0.6339, 0.82, 0.922], ["O", 0.8644, 0.4439, 0.404], ["O", 0.1167, 0.9446, 0.9349], ["Zr", 0.8303, 0.7899, 0.1671], ["O", 0.0563, 0.477, 0.3026], ["Ga", 0.1045, 0.666, 0.1024], ["O", 0.5564, 0.3368, 0.2079], ["O", 0.0516, 0.6658, 0.9373], ["Ga", 0.0566, 0.8403, 0.4979], ["O", 0.4212, 0.0161, 0.5316], ["O", 0.7837, 0.9282, 0.2958], ["Zr", 0.3722, 0.6232, 0.0324], ["O", 0.4539, 0.7808, 0.5891], ["O", 0.2445, 0.8745, 0.7556], ["O", 0.6504, 0.1995, 0.4834], ["O", 0.2099, 0.1071, 0.4524], ["O", 0.0299, 0.2546, 0.6033], ["O", 0.4862, 0.9286, 0.8267], ["Ga", 0.9639, 0.8089, 0.9309], ["O", 0.6622, 0.9449, 0.5079], ["O", 0.9513, 0.141, 0.404], ["O", 0.305, 0.3123, 0.0689], ["O", 0.909, 0.1602, 0.8417], ["O", 0.2838, 0.4582, 0.2932], ["Ga", 0.636, 0.2704, 0.6325], ["Zr", 0.5216, 0.8955, 0.1965], ["Zr", 0.8563, 0.615, 0.5076], ["Zr", 0.2598, 0.4302, 0.6493], ["O", 0.9442, 0.6427, 0.1578], ["O", 0.0284, 0.6659, 0.4781], ["Ga", 0.0956, 0.0822, 0.3332], ["Zr", 0.5553, 0.9496, 0.6539], ["O", 0.3299, 0.702, 0.8731], ["Ga", 0.44, 0.4285, 0.2885], ["O", 0.8051, 0.7844, 0.973], ["Ga", 0.5839, 0.2215, 0.3297], ["O", 0.4052, 0.5452, 0.712], ["O", 0.6243, 0.9929, 0.0254], ["O", 0.891, 0.103, 0.0769], ["Ga", 0.6136, 0.6325, 0.256], ["Zr", 0.7855, 0.0742, 0.4234], ["O", 0.1663, 0.6981, 0.2625], ["Ga", 0.5421, 0.5091, 0.8078], ["O", 0.1613, 0.0286, 0.185], ["O", 0.3003, 0.2561, 0.6109], ["O", 0.1062, 0.2522, 0.2907], ["O", 0.1703, 0.1243, 0.7715], ["O", 0.6502, 0.773, 0.1321], ["O", 0.796, 0.3287, 0.088], ["O", 0.2286, 0.7945, 0.0774], ["Zr", 0.8841, 0.476, 0.2093], ["O", 0.4775, 0.5714, 0.1724], ["O", 0.5855, 0.6729, 0.8357], ["O", 0.1959, 0.3955, 0.8234], ["Zr", 0.2614, 0.2355, 0.9101], ["Zr", 0.2976, 0.7108, 0.69], ["Ga", 0.9018, 0.1952, 0.6883], ["O", 0.1584, 0.5927, 0.7072], ["O", 0.4379, 0.2731, 0.3888], ["O", 0.6169, 0.2279, 0.9988], ["Zr", 0.9388, 0.273, 0.9794], ["O", 0.0725, 0.9772, 0.6046], ["O", 0.0735, 0.9096, 0.3518], ["O", 0.2275, 0.7822, 0.5101], ["Zr", 0.7207, 0.1344, 0.1176]]}, "run_times": ["r²SCAN and HSE06 on the channel's crystal in our DFT code (4 atoms): 11 s on 16 vCPUs (Intel Xeon).", "melt, quench and vibrations of the glass with PET-MAD, 6 runs (110 atoms): 1,661 to 1,994 s each on 4 vCPUs (AMD EPYC).", "r²SCAN relaxation of the glass in our DFT code, 6 runs (110 atoms): 145 to 671 s each on 16 vCPUs (AMD EPYC, Intel Xeon).", "levels of the glass in our DFT code, once with HSE06 and twice with dielectric-dependent PBE0, 6 runs (110 atoms): 253 to 833 s each on 16 vCPUs (AMD EPYC, Intel Xeon).", "melt and quench of the insulator on the channel with PET-MAD, 10 runs (287 atoms): 957 to 2,162 s each on 16 vCPUs (AMD EPYC).", "r²SCAN relaxation of the stack in our DFT code, 10 runs (377 atoms): 324 to 609 s each on 16 vCPUs (AMD EPYC, Intel Xeon)."]}